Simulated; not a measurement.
{"formula": "CdInAsS", "space_group": "R3m", "property": "point defect", "of": {"defect": "O on As's site"}, "method": {"name": "r²SCAN+rVV10 supercell at one k-point, searched from several starting structures in PBEsol, corrected for its size, and set against HSE06's band edges", "program": "VASP 6.6.1, with our DFT code for the band edges and the permittivity, and pydefect 0.10.1 for the correction"}, "notes": ["Charges from +1 to −1 were calculated, in a supercell of 48 atoms whose images lie 11.2 Å apart. There, at one mean-value k-point, away from Γ, VASP relaxed twelve defect structures with PBEsol, and then, with r²SCAN+rVV10, the best at each charge that the defect held. A relaxation stops, often at its first step in the second functional, once it is predicted to gain under 4 meV more in the first or 8 meV in the second, and that gain is counted. One that runs out of steps may have up to 50 meV left. The size correction (after Kumagai and Oba) uses a static permittivity of 11.4 to 12.4 by axis.", "O₂ is taken as no richer than at 1000 K and 1 bar, and all else is at 0 K.", "Only the nearest neighbours are listed, so longer bonds may be left out."], "caution": "The crystal's structure or ground state is in some doubt; see the notes after the results.", "values": {"host_band_gap_eV": 0.91, "stable_charges": [1, 0], "transition_levels": [{"charges": "+1/0", "above_valence_band_eV": 0.91, "below_conduction_band_eV": 0.01, "kind": "shallow donor"}], "formation_energy_with_fermi_level_at_valence_band_top_eV": {"+1": 0.69, "0": 1.59, "-1": 3.19}, "formation_energy_with_fermi_level_in_mid_gap_eV": 1.14, "growth_for_these_energies": {"favours_the_defect": "most", "chemical_potentials_from_elements_at_0_K_eV": {"O": -3.18, "As": -0.72}, "in_equilibrium_with": ["the phases into which the crystal would decompose, in its place", "elemental In", "solid InAs from the Materials Project", "solid In₂O₃ from the Materials Project"]}}, "structure": {"cell": {"a": 4.232, "c": 20.628}, "sites": [["Cd", "3a", 0, 0, 0], ["In", "3a", 0, 0, 0.4981], ["As", "3a", 0, 0, 0.8733], ["S", "3a", 0, 0, 0.3753]], "relaxed_in": "r²SCAN+rVV10", "starting_structure": "a calculated one, made by putting other elements into a structure from the Materials Project or the Crystallography Open Database and relaxing it with the learned potential PET-OMat"}, "ground_state": {"method": "r²SCAN+rVV10", "program": "our DFT code", "energy_above_hull_meV_per_atom": 20, "magnetic_order": "none"}, "notes_on_the_results": {"notes": ["Aligned by the mean electrostatic potential, HSE06's valence-band top lies 0.19 eV below r²SCAN+rVV10's, and its conduction-band bottom 0.20 eV above r²SCAN+rVV10's, whose gap is 0.53 eV with the supercell's settings. Unless it is said below, a deep level stays put while those edges move, so its depth changes by that edge's shift.", "The level (+1/0) is shallow: no deeper state of its electron was found by a search that began in PBEsol, and a hydrogen-like model with a calculated band mass of 0.089 free-electron masses binds it by under 0.01 eV. No negative state was found to be stable in the gap (though the crossing (+1/−1) lies only 0.33 eV inside the conduction band).", "At a charge of +1, it has 3 In at 2.18 Å, where As had 3 In at 2.59 Å and 1 Cd at 2.61 Å (of which 1 Cd is now 3.78 Å away), and lies 0.6 Å off the site.", "At a charge of −1 it or the atoms near it can rearrange, but the best such structure that was found misses being stable by 0.68 eV where it comes nearest: it has 3 In at 2.15 to 2.39 Å and 1 Cd at 2.22 Å, where As had 3 In at 2.59 Å and 1 Cd at 2.61 Å, and lies 0.5 Å off the site.", "These energies put the crystal 20 meV per atom above its competing phases of other formulas, which is within the functional's error, so it is taken as level with them, which narrows the chemical potentials' range or fixes them.", "At a charge of −1 the extra electrons spread widely from each of the search's usual starting structures that settled in PBEsol, whose conduction band lies too low. So four distorted starting structures were relaxed again at a k-point where that band lies 0.61 eV higher. The lowest structure that kept those electrons localised was relaxed in r²SCAN+rVV10 at the usual k-point, and kept them there too.", "The remaining notes are on the crystal's structure and ground state.", "At its size, the gap in r²SCAN+rVV10 is typically 20 to 40% too narrow, by our tests, and can be under half the real one."], "on_the_method": {"known_error": "Twenty donors' levels were 0.15 eV from measured ones on average, but the seven deeper than 0.1 eV were 0.4 off and the worst 1.4; formation energies were 0.5 eV off for Schottky and Frenkel pairs, nearly all in halides, and a like calculation of neutral oxygen vacancies was 0.8 eV off."}}, "run_times": {"this_property": ["Our DFT code, r²SCAN single point, 2 runs (4 atoms): 3 s (108 k-points) and 4 s (392 k-points) on 4 vCPUs.", "Our DFT code, r²SCAN single point with band energies, 4 runs (4 atoms, 242 k-points): from 5 s (bands at 19 k-points) to 9 s (bands at 150 k-points) on 4 vCPUs (Intel Xeon), summing to 28 s.", "Our DFT code, HSE06 single point with band energies (4 atoms, 196 k-points, bands at 1 k-point): 35 s on 16 vCPUs (AMD EPYC).", "Our DFT code, r²SCAN single point with band energies (4 atoms, 196 k-points, bands at 4 k-points): 7 s on 4 vCPUs (AMD EPYC).", "Our DFT code, r²SCAN DFPT Γ-point phonons, permittivity and Born charges with their ground state (4 atoms, 392 k-points, further k-points of its own for the field's response): 40 s on 16 vCPUs (AMD EPYC).", "pydefect, finite-size charge corrections, 11 runs: 2 to 3 s each on 4 vCPUs (AMD EPYC), summing to 23 s.", "Its runs, timed or not, include those on the perfect crystal, and any on an element, but not those behind its hull of competing phases."]}}